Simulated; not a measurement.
{"formula": "Ba2AuIn", "space_group": "P4/mmm", "property": "Mössbauer parameters", "of": {"nucleus": "197Au"}, "method": {"name": "r²SCAN", "program": "dft", "known_error": "Those of linear gold(I) were 11 to 38% too small, and those of square-planar gold(III) up to 1.9 mm/s off, most of all where the measured one is near zero."}, "notes": ["Spin–orbit coupling is left out, which can move the gradients at and beside Au and In. In our tests it moved some heavy elements' by next to nothing, and Bi's in Bi₂Se₃ by over half.", "The line was fitted to shifts from −1.47 to +2.45 mm/s, so one outside that range may be further off."], "structure": {"cell": {"a": 5.942, "c": 4.007}, "sites": [["Ba", "2e", 0, 0.5, 0.5], ["Au", "1a", 0, 0, 0], ["In", "1c", 0.5, 0.5, 0]], "relaxed_in": "r²SCAN", "starting_structure": "a calculated one from the Alexandria database"}, "values": {"sites": {"Au": {"isomer_shift_mm_per_s": null, "quadrupole_splitting_mm_per_s": 0.83, "Vzz_1e21_V_per_m2": 7.83, "asymmetry": 0, "Vzz_axis": "along c"}}}, "ground_state": {"method": "r²SCAN", "program": "dft", "energy_above_hull_meV_per_atom": 86, "magnetic_order": "none"}, "notes_on_the_results": {"notes": ["The parameters are for atoms at rest. Velocities are for the γ ray of 77.3 keV. The splitting has the sign of eQVzz, for the ground level's tabulated quadrupole moment Q of +547 mb (Stone, IAEA, INDC(NDS)-0833, 2021).", "At Au the isomer shift comes out as +6.58 mm/s.", "By Löwdin's projections in the DFT code, Au's d orbitals hold 9.76 electrons, and dxy + dx²−y² − (dxz + dyz)/2 − dz² is 0.00, with z along the axis of Vzz. These counts move charge from anions to cations, so they compare only between sites with like neighbours, and to about 0.03 electron. A positive imbalance makes Vzz more positive, but uneven p orbitals, which aren't counted, often outweigh it.", "The isomer shift is against a source in Pt, from the density at the nucleus by a straight line that is fitted to the measured shifts of 12 sites. It misses those by nearly a fifth of their range, so the shift isn't given as a value."]}, "run_times": {"this_property": ["r²SCAN single point with electric field gradients (4 atoms, 7,056 k-points): 37 s on 4 vCPUs (Intel Xeon).", "r²SCAN single point with electric field gradients on a coarser k-mesh as a check (4 atoms, 2,816 k-points): 20 s on 4 vCPUs (Intel Xeon).", "r²SCAN single point (4 atoms, 1,408 k-points): 28 s on 4 vCPUs (Intel Xeon).", "Together these used 5.7 vCPU-minutes."]}}